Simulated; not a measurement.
{"formula": "CaMnSnO4", "space_group": "Imma", "property": "infrared spectrum", "method": {"name": "r²SCAN+U (U = 1.7 eV on Mn), from the harmonic vibrations at Γ and the Born charges, with those charges from Berry phases, and with the electronic permittivity in HSE06", "program": "dft", "known_error": "In our tests of r²SCAN on 200 measured infrared and Raman lines of 41 crystals, half of the frequencies were within 1.6% and nine in ten within 7%, soft ones worst, but no intensity was compared with a measurement; none of those tests was on a magnet."}, "notes": ["In our tests HSE06's electronic permittivity was 5% below the measured one in MnO, and 7 to 25% below PBEsol+U's in four oxides.", "By symmetry, the optical modes are 5Ag + 2B1g + 4B2g + 4B3g, seen in Raman spectra alone; 8B1u + 6B2u + 6B3u, seen in infrared spectra alone; and 4Au, seen in neither.", "Only a few kinds of bond are examined in naming a mode's motion, so it may also stretch others.", "The lines are at their harmonic, transverse frequencies. Stability away from Γ wasn't calculated. Intensities are areas, averaged over directions and for a mole of the formula as it's written. A relative one has the largest as 100, and is null where symmetry forbids the line. Brackets give the direction of the field that is absorbed. Only the main shares of the kinetic energy are given.", "The values leave out spin–orbit coupling.", "The remaining notes are on the crystal's structure and ground state.", "In our tests on oxides of divalent Mn or Ni, the gap in r²SCAN with a U was mostly too narrow, by up to 1.8 eV.", "r²SCAN+U can choose the wrong magnetic order, or give one to a crystal that really has none."], "values": {"infrared_active_lines": 20, "strongest_line_cm-1": 355, "its_intensity_km_per_mol": 1391, "total_intensity_km_per_mol": 4290, "highest_polar_longitudinal_frequency_cm-1": 676, "lines": [{"frequency_cm-1": 102, "symmetry": "B2u (∥ b)", "relative_intensity": 0, "raman_active": false, "kinetic_energy": "Mn 81%"}, {"frequency_cm-1": 115, "symmetry": "B3u (∥ a)", "relative_intensity": 0, "raman_active": false, "kinetic_energy": "Sn 63%, Mn 25%"}, {"frequency_cm-1": 116, "symmetry": "Au", "relative_intensity": null, "raman_active": false, "kinetic_energy": "Sn 57%, Mn 33%"}, {"frequency_cm-1": 151, "symmetry": "B3u (∥ a)", "relative_intensity": 0, "raman_active": false, "kinetic_energy": "Sn 43%, Ca 38%"}, {"frequency_cm-1": 162, "symmetry": "B1u (∥ c)", "relative_intensity": 3, "raman_active": false, "kinetic_energy": "Mn 78%, Sn 19%"}, {"frequency_cm-1": 165, "symmetry": "B1u (∥ c)", "relative_intensity": 0, "raman_active": false, "kinetic_energy": "Ca 35%, Mn 27%, Sn 26%"}, {"frequency_cm-1": 167, "symmetry": "B2u (∥ b)", "relative_intensity": 3, "raman_active": false, "kinetic_energy": "Ca 46%, Mn 40%"}, {"frequency_cm-1": 183, "symmetry": "Au", "relative_intensity": null, "raman_active": false, "kinetic_energy": "Mn 63%, Sn 36%"}, {"frequency_cm-1": 184, "symmetry": "B2g", "relative_intensity": null, "raman_active": true, "kinetic_energy": "Ca 73%, O 27%"}, {"frequency_cm-1": 185, "symmetry": "B3g", "relative_intensity": null, "raman_active": true, "kinetic_energy": "O 56%, Ca 44%"}, {"frequency_cm-1": 192, "symmetry": "Ag", "relative_intensity": null, "raman_active": true, "kinetic_energy": "Ca 57%, O 43%"}, {"frequency_cm-1": 228, "symmetry": "B1g", "relative_intensity": null, "raman_active": true, "kinetic_energy": "O 100%"}, {"frequency_cm-1": 240, "symmetry": "B2u (∥ b)", "relative_intensity": 21, "raman_active": false, "kinetic_energy": "Mn 43%, O 31%, Ca 17%"}, {"frequency_cm-1": 253, "symmetry": "B3g", "relative_intensity": null, "raman_active": true, "kinetic_energy": "O 56%, Ca 44%"}, {"frequency_cm-1": 276, "symmetry": "B1u (∥ c)", "relative_intensity": 34, "raman_active": false, "kinetic_energy": "Mn 52%, O 28%, Ca 17%"}, {"frequency_cm-1": 288, "symmetry": "B2u (∥ b)", "relative_intensity": 17, "raman_active": false, "kinetic_energy": "O 87%"}, {"frequency_cm-1": 290, "symmetry": "B3u (∥ a)", "relative_intensity": 6, "raman_active": false, "kinetic_energy": "Mn 46%, Ca 23%, Sn 17%"}, {"frequency_cm-1": 312, "symmetry": "Au", "relative_intensity": null, "raman_active": false, "kinetic_energy": "O 91%"}, {"frequency_cm-1": 313, "symmetry": "B1u (∥ c)", "relative_intensity": 0, "raman_active": false, "kinetic_energy": "Sn 62%, Ca 25%"}, {"frequency_cm-1": 323, "symmetry": "Ag", "relative_intensity": null, "raman_active": true, "kinetic_energy": "O 65%, Ca 35%"}, {"frequency_cm-1": 326, "symmetry": "B2g", "relative_intensity": null, "raman_active": true, "kinetic_energy": "O 88%"}, {"frequency_cm-1": 346, "symmetry": "B2u (∥ b)", "relative_intensity": 10, "raman_active": false, "kinetic_energy": "O 54%, Sn 25%, Ca 18%"}, {"frequency_cm-1": 350, "symmetry": "B1g", "relative_intensity": null, "raman_active": true, "kinetic_energy": "O 100%", "motion": "stretches Sn–O"}, {"frequency_cm-1": 355, "symmetry": "B3u (∥ a)", "relative_intensity": 100, "raman_active": false, "kinetic_energy": "O 67%, Ca 17%, Sn 16%", "motion": "stretches Sn–O"}, {"frequency_cm-1": 366, "symmetry": "B1u (∥ c)", "relative_intensity": 25, "raman_active": false, "kinetic_energy": "O 52%, Sn 35%"}, {"frequency_cm-1": 409, "symmetry": "B3u (∥ a)", "relative_intensity": 5, "raman_active": false, "kinetic_energy": "O 87%", "motion": "stretches Sn–O"}, {"frequency_cm-1": 430, "symmetry": "B3g", "relative_intensity": null, "raman_active": true, "kinetic_energy": "O 93%"}, {"frequency_cm-1": 441, "symmetry": "B1u (∥ c)", "relative_intensity": 0, "raman_active": false, "kinetic_energy": "O 89%"}, {"frequency_cm-1": 441, "symmetry": "B2g", "relative_intensity": null, "raman_active": true, "kinetic_energy": "O 87%", "motion": "stretches Sn–O"}, {"frequency_cm-1": 470, "symmetry": "Au", "relative_intensity": null, "raman_active": false, "kinetic_energy": "O 99%", "motion": "stretches Sn–O"}, {"frequency_cm-1": 479, "symmetry": "B3g", "relative_intensity": null, "raman_active": true, "kinetic_energy": "O 95%"}, {"frequency_cm-1": 487, "symmetry": "Ag", "relative_intensity": null, "raman_active": true, "kinetic_energy": "O 96%", "motion": "stretches Sn–O"}, {"frequency_cm-1": 489, "symmetry": "B2u (∥ b)", "relative_intensity": 40, "raman_active": false, "kinetic_energy": "O 86%", "motion": "stretches Sn–O"}, {"frequency_cm-1": 503, "symmetry": "Ag", "relative_intensity": null, "raman_active": true, "kinetic_energy": "O 96%"}, {"frequency_cm-1": 534, "symmetry": "B1u (∥ c)", "relative_intensity": 29, "raman_active": false, "kinetic_energy": "O 92%", "motion": "stretches Sn–O"}, {"frequency_cm-1": 552, "symmetry": "B3u (∥ a)", "relative_intensity": 3, "raman_active": false, "kinetic_energy": "O 88%", "motion": "stretches Sn–O"}, {"frequency_cm-1": 586, "symmetry": "B2g", "relative_intensity": null, "raman_active": true, "kinetic_energy": "O 98%", "motion": "stretches Sn–O"}, {"frequency_cm-1": 608, "symmetry": "B1u (∥ c)", "relative_intensity": 11, "raman_active": false, "kinetic_energy": "O 97%", "motion": "stretches Sn–O"}, {"frequency_cm-1": 632, "symmetry": "Ag", "relative_intensity": null, "raman_active": true, "kinetic_energy": "O 100%", "motion": "stretches Sn–O"}]}, "structure": {"cell": {"a": 6.379, "b": 6.423, "c": 9.354}, "sites": [["Ca", "4e", 0, 0.25, 0.613], ["Mn", "4a", 0, 0, 0], ["Sn", "4c", 0.25, 0.25, 0.25], ["O", "8h", 0, 0.0333, 0.2446], ["O", "8i", 0.2288, 0.25, 0.0323]], "relaxed_in": "r²SCAN+U (U = 1.7 eV on Mn)", "starting_structure": "a calculated one from the Alexandria database"}, "ground_state": {"method": "r²SCAN+U", "program": "dft", "energy_above_hull_meV_per_atom": 52, "magnetic_order": "antiferromagnetic"}, "notes_on_the_results": {"notes": ["The Born charges, as means over directions and each element's atoms, are 2.43 for Ca, 2.23 for Mn, 3.70 for Sn and −2.09 for O. A line's dipole needn't follow from the mean Born charges, since their principal values run from 1.53 to 3.11 for Mn and from 2.85 to 4.71 for Sn."]}, "run_times": {"this_property": ["r²SCAN+U finite-difference Γ-point phonons with their ground state (28 atoms, 72 k-points, spin-polarised): 6.9 min on 16 vCPUs (AMD EPYC).", "r²SCAN+U single point with Berry-phase polarisation, 16 runs (28 atoms, 144 k-points, spin-polarised): 24 to 84 s each on 16 vCPUs (AMD EPYC), summing to 18 min.", "HSE06 single point (28 atoms, 24 k-points, spin-polarised): 47 s on 16 vCPUs (AMD EPYC).", "HSE06 DFPT permittivity and Born charges with their ground state (28 atoms, 24 k-points, further k-points of its own for the field's response, spin-polarised): 9.0 min on 32 vCPUs (AMD EPYC).", "Together these used 12 vCPU-hours."]}}